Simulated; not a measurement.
{"formula": "NaTlI2", "space_group": "R-3m", "property": "Bader charges", "method": {"name": "r²SCAN+rVV10, with Bader's analysis of the density", "program": "our DFT code", "known_error": "In our tests on over 100 crystals, our DFT code's and VASP's mean charges of an element differed by 0.01 e in the median, and by about 0.3 e at most, in perchlorates, where our DFT code's match a calculation with all the electrons."}, "notes": ["A Bader charge is not an oxidation state: in a salt it's usually smaller, and in an alloy it also counts how the atoms share the space.", "Our own script averages the atoms' charges, and gives any maximum of the density on a bond between two like atoms of a non-metal or metalloid to those atoms.", "The values leave out spin–orbit coupling.", "The remaining notes are on the crystal's structure and ground state.", "Without spin–orbit coupling, the gap in r²SCAN+rVV10 of a halide of Tl or Pb is typically about 10% too narrow.", "With spin–orbit coupling a gap in r²SCAN+rVV10 is usually too narrow, so it needn't be nearer the real one than the gap without."], "structure": {"cell": {"a": 4.653, "c": 23.869}, "sites": [["Na", "3a", 0, 0, 0], ["Tl", "3b", 0, 0, 0.5], ["I", "6c", 0, 0, 0.259]], "relaxed_in": "r²SCAN+rVV10", "starting_structure": "a calculated one from the Alexandria database"}, "values": {"mean_charges_e": {"Na": 0.87, "Tl": 0.59, "I": -0.73}, "mean_basin_volumes_Å3": {"Na": 10.4, "Tl": 33.4, "I": 52.7}}, "ground_state": {"method": "r²SCAN+rVV10", "program": "our DFT code", "energy_above_hull_meV_per_atom": 18, "magnetic_order": "none"}, "run_times": {"this_property": ["Our DFT code, r²SCAN+rVV10 single point with Bader charges (4 atoms, 256 k-points): 10 s on 4 vCPUs (Intel Xeon)."]}}